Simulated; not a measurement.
{"material": "amorphous SiO₂/largely crystalline HfO₂ with an oxide layer of 50% Ge and 50% Ho", "family": "dipole layers between amorphous silica and largely crystalline hafnia", "design": {"dopant": "Ho", "codopant": "Ge", "share": 50}, "added_cations_1e14_per_cm2": {"Ge": 3.63, "Ho": 3.63}, "method": "Learned potentials made this structure. NEP89 quenched the two films, and PET-MAD relaxed them, and then, with every mass set to 25 u, melted the middle of the stack at 5000 K, held it at 3200 K for 4.5 ps, cooled it to 1400 K in 9 ps and then to 100 K, and relaxed it. r²SCAN in our DFT code at 500 eV (PAW, Γ point, dipole correction) then relaxed it for up to 12 steps, towards 0.12 eV/Å. Atoms tagged 0 stayed where the potentials put them, and those tagged 2 moved as one body. The undoped stacks' and crystalline oxides' values were calculated beforehand in our DFT code, with the same PAW files. A threshold shift is the vacuum step of a blank, which is the same stack with a layer of HfO₂, less this stack's. The learned potential is poor for open 4f shells, so it melted Y in place of Ho, and only the DFT relaxation tells the two apart. There Ho is trivalent, with its 4f electrons held in the core, so their levels are left out of the gap.", "check_against_measurements": "This method missed its check: for six elements, differences between mean shifts were 0.32 V off, where 0.25 was allowed and predicting no change gives 0.44. That supports a large change's direction, and not its size. The other quantities are unchecked. No measured shift was compared for Ge. No measured shift was compared for Ho.", "limits": "There is no silicon channel, gate metal or fixed charge, and the layer was put at the interface by hand. The potentials have no explicit long-range electrostatics. PET-MAD's energies favour large dipoles more than r²SCAN's do, so it probably exaggerates differences between layers. The slab's free faces can set its gap. The melt's height is fixed by an assumed volume for each oxide, which the added thickness mostly repeats.", "note": "This is one small glass. Its step scatters from glass to glass by 0.6 to 1.2 V, depending on the layer, so only the mean of many is a prediction. A state's shares are as our DFT code divides it among the atoms, and another division would give other shares.", "caution": "Some of these results are doubtful; see the notes after them.", "zero_of_the_shifts": "The blank only adds HfO₂ to HfO₂, which should shift nothing, yet its vacuum step lies 0.26 ± 0.05 V from that of the stack with no layer, for an unknown cause. So the zero of these shifts is unsure by about that much, and those from the blank were mostly more negative than the measured ones. This layer's mean shift is negative from the blank and positive from the stack with no layer, so the calculation doesn't show which way it moves a threshold.", "threshold_shift_of_all_cells_V": {"mean": -0.225, "standard_error": 0.069, "cells": 126, "mean_from_the_stack_with_no_layer": 0.033}, "r2SCAN": {"vacuum_step_hafnia_less_silica_eV": -1.174, "slab_gap_eV": 3.968, "highest_filled_state_shares": {"Si": 0.0, "O": 0.94, "Hf": 0.06, "Ge": 0.0, "Ho": 0.0}, "lowest_empty_state_shares": {"Si": 0.03, "O": 0.59, "Hf": 0.14, "Ge": 0.17, "Ho": 0.07}, "threshold_shift_V": -0.968, "largest_force_left_eV_per_angstrom": 0.066, "dopants": {"Ge": {"effective_coordination_number": 3.92, "oxygen_bond_angstrom": 1.75, "share_of_its_oxygens_on_Si": 0.4, "share_of_its_oxygens_on_Hf": 0.33}, "Ho": {"effective_coordination_number": 4.77, "oxygen_bond_angstrom": 2.205, "share_of_its_oxygens_on_Si": 0.35, "share_of_its_oxygens_on_Hf": 0.6}}, "Si_O_Si_bridges": 42, "oxygens_on_one_Si": 12, "O_O_bonds": 0}, "structure_from_the_learned_potentials": {"cell_angstrom": [10.5, 10.5, 29.0], "elements": "Si Si O O O Si O Si Si O O Si O O Si O O O O O O Si O O Si Si Si Si O O O Si O O O O Si O Si O O O O O Si O O O Si O O Si O Si O O Si O O O Si O Si O O O O O Si O Si O Hf O Hf O O O O O O O O O Hf Hf Hf Hf O O O O O O O Hf Hf Hf O O O O O Hf Hf O O O O Hf O Hf O O O Hf O Hf Hf O Hf O O Hf O O O O Hf Hf Hf O Hf O O O O O Hf O Hf O O O O Ge O O Ge Ho O O Ge O O O Ge Ho O O Ho O Ho O O O", "tags": "1101001110111000010010110100001001100010000000110111110001011111001110111111111111212121212221121122212222212222121221221212122121211121211112221111111111111111111111", "positions_angstrom": [[7.708, 4.311, 15.663], [5.756, 7.546, 9.467], [6.332, 1.3, 5.115], [6.177, 2.218, 12.703], [5.314, 8.679, 8.322], [4.929, 1.329, 5.969], [3.929, 2.2, 11.433], [8.836, 4.507, 10.328], [2.028, 0.069, 13.627], [9.841, 3.925, 6.842], [8.088, 3.658, 11.509], [7.273, 8.912, 11.969], [10.449, 4.405, 10.739], [1.359, 10.039, 5.362], [8.41, 9.022, 7.309], [3.289, 8.158, 5.542], [5.456, 6.79, 6.338], [8.701, 6.13, 10.451], [3.045, 9.826, 7.555], [9.927, 9.384, 6.88], [4.508, 6.582, 9.93], [8.284, 3.799, 7.304], [2.094, 1.132, 9.848], [0.172, 1.863, 11.404], [10.483, 0.13, 6.007], [9.517, 7.254, 11.331], [7.74, 1.018, 5.889], [6.879, 6.454, 7.033], [4.402, 2.863, 6.049], [0.426, 1.409, 6.877], [10.019, 0.507, 9.427], [3.821, 6.833, 6.321], [3.861, 0.31, 5.278], [8.122, 5.885, 15.717], [7.444, 4.019, 14.094], [8.003, 7.577, 6.704], [0.567, 2.962, 7.268], [3.082, 6.84, 7.799], [0.579, 1.65, 9.871], [7.867, 2.301, 6.876], [8.279, 9.181, 8.901], [9.19, 0.723, 5.136], [6.716, 6.516, 8.652], [3.444, 5.372, 5.694], [4.472, 10.071, 8.328], [1.948, 3.514, 6.694], [0.472, 4.797, 18.544], [4.31, 10.473, 9.908], [2.856, 9.693, 5.924], [8.442, 7.811, 12.418], [4.152, 7.396, 13.057], [3.417, 5.811, 9.002], [6.377, 8.198, 10.794], [7.589, 2.96, 12.891], [8.104, 3.951, 8.896], [0.556, 2.949, 8.886], [3.469, 4.04, 6.644], [3.234, 0.089, 14.746], [7.447, 10.14, 6.671], [8.649, 1.782, 13.417], [4.688, 2.859, 12.717], [2.773, 0.004, 12.168], [1.18, 5.343, 11.268], [0.008, 3.856, 13.544], [3.98, 4.497, 8.149], [5.157, 0.792, 7.502], [2.137, 5.54, 9.96], [8.142, 10.137, 11.269], [3.305, 0.82, 10.863], [7.414, 4.981, 6.608], [9.18, 9.793, 10.066], [10.101, 8.538, 10.517], [7.538, 6.419, 19.824], [2.395, 7.828, 20.132], [5.972, 9.078, 18.342], [7.711, 2.214, 18.218], [9.98, 10.172, 19.583], [3.81, 5.318, 14.816], [7.632, 7.488, 18.085], [0.748, 9.709, 17.115], [6.026, 7.826, 20.14], [9.703, 2.644, 20.223], [2.442, 9.516, 23.876], [5.73, 5.343, 19.473], [2.44, 2.832, 22.351], [2.264, 3.72, 18.385], [5.939, 8.081, 22.357], [9.588, 8.901, 18.205], [4.19, 6.678, 21.871], [8.921, 3.35, 16.233], [9.441, 9.512, 23.881], [7.689, 9.2, 22.064], [2.439, 1.456, 23.823], [9.426, 7.409, 20.004], [5.853, 1.033, 15.732], [4.192, 0.167, 23.448], [2.469, 9.102, 18.165], [9.456, 3.355, 18.365], [2.44, 6.706, 23.826], [0.69, 9.199, 22.061], [0.693, 6.679, 21.87], [5.618, 10.423, 19.634], [0.69, 3.95, 22.058], [5.94, 2.833, 22.351], [7.691, 0.165, 23.449], [2.438, 4.264, 23.877], [7.688, 6.68, 21.87], [2.451, 2.569, 20.107], [4.189, 1.428, 21.867], [7.69, 5.416, 23.45], [0.692, 1.428, 21.865], [9.44, 2.832, 22.351], [8.096, 4.737, 18.938], [5.941, 4.261, 23.88], [5.695, 2.664, 20.27], [4.19, 5.416, 23.452], [7.691, 1.428, 21.866], [4.002, 1.522, 16.103], [0.691, 5.415, 23.449], [9.441, 6.703, 23.824], [0.686, 1.18, 19.835], [4.19, 3.95, 22.063], [4.23, 7.966, 18.323], [9.44, 8.082, 22.355], [2.431, 0.037, 19.584], [4.193, 9.202, 22.06], [9.44, 1.452, 23.819], [2.539, 2.995, 16.46], [2.441, 8.082, 22.354], [4.236, 1.274, 19.741], [0.691, 0.167, 23.447], [3.411, 5.467, 17.678], [4.095, 6.504, 19.702], [0.683, 2.25, 18.123], [5.94, 9.51, 23.885], [1.363, 5.835, 15.603], [9.441, 4.262, 23.878], [3.939, 10.419, 17.427], [6.238, 3.552, 18.549], [2.969, 7.968, 16.03], [0.86, 6.418, 19.758], [5.941, 1.45, 23.818], [7.691, 3.95, 22.061], [5.937, 6.701, 23.826], [4.913, 4.473, 12.421], [3.888, 5.732, 13.053], [9.125, 8.358, 16.055], [6.108, 8.188, 16.096], [3.007, 6.206, 16.15], [1.885, 3.837, 14.576], [2.277, 4.998, 12.494], [6.422, 9.371, 13.217], [10.309, 2.25, 13.03], [1.088, 9.31, 13.824], [4.399, 2.551, 18.088], [0.811, 7.551, 18.114], [7.663, 7.442, 16.268], [0.712, 8.047, 15.456], [3.87, 2.633, 14.097], [1.169, 1.473, 13.896], [4.78, 8.93, 14.47], [2.549, 5.222, 19.962], [7.815, 1.159, 16.336], [6.39, 4.026, 16.55], [7.798, 9.958, 17.698], [0.392, 6.612, 11.916]]}, "structure_after_r2SCAN": {"cell_angstrom": [10.5, 10.5, 29.0], "elements": "Si Si O O O Si O Si Si O O Si O O Si O O O O O O Si O O Si Si Si Si O O O Si O O O O Si O Si O O O O O Si O O O Si O O Si O Si O O Si O O O Si O Si O O O O O Si O Si O Hf O Hf O O O O O O O O O Hf Hf Hf Hf O O O O O O O Hf Hf Hf O O O O O Hf Hf O O O O Hf O Hf O O O Hf O Hf Hf O Hf O O Hf O O O O Hf Hf Hf O Hf O O O O O Hf O Hf O O O O Ge O O Ge Ho O O Ge O O O Ge Ho O O Ho O Ho O O O", "tags": "1101001110111000010010110100001001100010000000110111110001011111001110111111111111212121212221121122212222212222121221221212122121211121211112221111111111111111111111", "positions_angstrom": [[7.612, 4.219, 15.435], [5.747, 7.54, 9.462], [6.332, 1.3, 5.115], [6.096, 2.108, 12.386], [5.314, 8.679, 8.322], [4.929, 1.329, 5.969], [3.781, 2.238, 11.218], [8.822, 4.514, 10.306], [1.946, 0.025, 13.512], [9.841, 3.925, 6.842], [8.105, 3.582, 11.427], [7.254, 8.897, 11.965], [10.429, 4.416, 10.686], [1.359, 10.039, 5.362], [8.41, 9.022, 7.309], [3.289, 8.158, 5.542], [5.456, 6.79, 6.338], [8.673, 6.132, 10.468], [3.045, 9.826, 7.555], [9.927, 9.384, 6.88], [4.503, 6.568, 9.925], [8.284, 3.799, 7.304], [2.022, 0.997, 9.69], [0.283, 1.875, 11.378], [10.483, 0.13, 6.007], [9.502, 7.258, 11.332], [7.74, 1.018, 5.889], [6.879, 6.454, 7.033], [4.402, 2.863, 6.049], [0.426, 1.409, 6.877], [9.914, 0.553, 9.434], [3.821, 6.833, 6.321], [3.861, 0.31, 5.278], [8.06, 5.784, 15.366], [7.238, 3.858, 13.907], [8.003, 7.577, 6.704], [0.567, 2.962, 7.268], [3.082, 6.84, 7.799], [0.555, 1.626, 9.824], [7.867, 2.301, 6.876], [8.279, 9.181, 8.901], [9.19, 0.723, 5.136], [6.716, 6.516, 8.652], [3.444, 5.372, 5.694], [4.472, 10.071, 8.328], [1.948, 3.514, 6.694], [0.447, 4.639, 18.26], [4.307, 10.455, 9.898], [2.856, 9.693, 5.924], [8.43, 7.809, 12.424], [4.127, 7.352, 12.888], [3.413, 5.81, 8.991], [6.374, 8.175, 10.789], [7.495, 2.825, 12.714], [8.104, 3.951, 8.896], [0.556, 2.949, 8.886], [3.469, 4.04, 6.644], [3.18, 0.018, 14.593], [7.447, 10.14, 6.671], [8.578, 1.691, 13.292], [4.635, 2.818, 12.474], [2.702, 0.019, 12.063], [1.154, 5.348, 11.203], [-0.048, 3.814, 13.473], [3.98, 4.497, 8.149], [5.157, 0.792, 7.502], [2.094, 5.571, 9.894], [8.108, 10.13, 11.275], [3.219, 0.798, 10.745], [7.414, 4.981, 6.608], [9.146, 9.8, 10.077], [10.079, 8.551, 10.527], [7.533, 6.252, 19.52], [2.388, 7.655, 19.817], [5.989, 8.914, 18.079], [7.697, 2.048, 17.896], [9.963, 10.003, 19.291], [3.871, 5.237, 14.616], [7.648, 7.318, 17.78], [0.736, 9.544, 16.828], [6.028, 7.657, 19.838], [9.688, 2.449, 19.912], [2.435, 9.304, 23.567], [5.73, 5.182, 19.215], [2.432, 2.619, 22.042], [2.24, 3.577, 18.134], [5.932, 7.868, 22.047], [9.578, 8.739, 17.916], [4.183, 6.465, 21.561], [8.829, 3.244, 15.96], [9.434, 9.3, 23.572], [7.682, 8.987, 21.754], [2.432, 1.243, 23.514], [9.428, 7.253, 19.704], [5.867, 1.026, 15.495], [4.185, -0.046, 23.139], [2.472, 8.955, 17.87], [9.442, 3.185, 18.068], [2.433, 6.494, 23.517], [0.683, 8.987, 21.751], [0.686, 6.466, 21.56], [5.623, 10.261, 19.356], [0.683, 3.737, 21.749], [5.933, 2.62, 22.042], [7.684, -0.047, 23.14], [2.431, 4.052, 23.568], [7.681, 6.467, 21.561], [2.434, 2.393, 19.818], [4.182, 1.216, 21.558], [7.683, 5.203, 23.14], [0.685, 1.215, 21.556], [9.433, 2.619, 22.041], [8.102, 4.55, 18.7], [5.934, 4.048, 23.571], [5.682, 2.462, 19.977], [4.183, 5.203, 23.142], [7.684, 1.215, 21.557], [4.012, 1.472, 15.869], [0.684, 5.203, 23.139], [9.434, 6.49, 23.514], [0.674, 1.006, 19.527], [4.183, 3.738, 21.754], [4.236, 7.833, 18.034], [9.433, 7.869, 22.046], [2.414, -0.134, 19.301], [4.186, 8.99, 21.75], [9.433, 1.239, 23.51], [2.536, 2.924, 16.211], [2.434, 7.87, 22.044], [4.221, 1.089, 19.427], [0.684, -0.046, 23.138], [3.39, 5.364, 17.44], [4.086, 6.337, 19.392], [0.672, 2.087, 17.816], [5.932, 9.297, 23.576], [1.391, 5.727, 15.342], [9.434, 4.05, 23.569], [3.936, 10.321, 17.171], [6.244, 3.392, 18.302], [2.951, 7.871, 15.78], [0.847, 6.262, 19.445], [5.934, 1.238, 23.509], [7.684, 3.738, 21.752], [5.93, 6.489, 23.517], [4.896, 4.426, 12.19], [3.904, 5.681, 12.873], [9.118, 8.214, 15.76], [6.069, 8.075, 15.851], [3.019, 6.11, 15.915], [1.893, 3.766, 14.36], [2.27, 4.958, 12.376], [6.391, 9.357, 13.2], [10.243, 2.212, 12.969], [1.038, 9.236, 13.645], [4.384, 2.425, 17.821], [0.811, 7.383, 17.793], [7.636, 7.335, 15.962], [0.687, 7.896, 15.205], [3.849, 2.568, 13.866], [1.069, 1.398, 13.86], [4.686, 8.852, 14.327], [2.532, 5.059, 19.689], [7.833, 1.007, 16.024], [6.316, 4.03, 16.367], [7.797, 9.809, 17.384], [0.379, 6.604, 11.9]]}, "notes_on_the_results": {"known_limit": "Where our DFT code holds a lanthanide's 4f shell in the core, it uses pslibrary's PAW files with an added f projector. That projector was set by agreement with VASP, so a repeat in VASP isn't wholly independent. "}, "run_times": ["melt and quench of 2 cells with the learned potential PET-MAD, 64 runs (166 atoms): 2,345 to 5,804 s each on 4 vCPUs (AMD EPYC, Intel Xeon).", "r²SCAN relaxation in our DFT code, 127 runs (166 atoms): 104 to 1,293 s each on 16 vCPUs (AMD EPYC, Intel Xeon).", "HSE06 single point in our DFT code, 4 runs (166 atoms): 643 to 992 s each on 16 vCPUs (AMD EPYC)."]}